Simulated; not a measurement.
{"title": "Diffusion of V through IrAl, by Ir vacancies", "series": ["Guests in IrAl, on the Ir site", "V in intermetallic compounds, on a host atom's site"], "method": "Plane-wave PAW DFT in our DFT code, in a neutral periodic cell of the ideal crystal, of fixed size, at 0 K, with no zero-point energy or spin–orbit coupling. The learned potential PET-OMat-S 1.0 proposed starting structures, and gives none of the values. r²SCAN relaxed them with quicker settings: a 2×2×2 k-mesh, a smearing of 0.2 eV, coarser grids, larger cores for a host's late metals, and plane waves that fade out around 390 eV. r²SCAN's energies are single points at those structures, on a 5×5×5 mesh (interpolated from a coarser one) with that cutoff at 570 eV and a search for lower electronic and magnetic states, and are extrapolated from a smearing of 0.1 eV to none. PBEsol, RPBE and optB86b-vdW gave single points on the coarse mesh, with spin only where r²SCAN has moments and with those structures stretched to each one's own lattice, and take r²SCAN's correction for the mesh.", "search": "The potential found 6 forms and tried 43 paths between them. r²SCAN then made 7 relaxations, screened the saddles that could matter by single points, and made 4 climbing-image elastic bands, from bent starts. No saddle's vibrations were calculated. The search allows one vacancy, within 5.4 Å of the guest, and at most one host atom on a wrong site, so it leaves out clusters of vacancies. This is diffusion through the perfect lattice, while in a real film grain boundaries are often much faster.", "definitions": "The migration barrier is the highest saddle of the lowest path found on which the guest can travel without end, over the defect's lowest form. The pair has to travel as a whole, so the vacancy must also get round the guest, or leave it and come back. A binding energy is positive where the two attract. The activation energies are the highest saddle over the lone guest on its site, with and without the cost of making the vacancy, and hold at low temperature while few guests are paired. But where a vacancy costs less than the binding energy, most guests on these sites are paired in equilibrium, so the one with equilibrium vacancies counts from the pair, and equals the migration barrier. Clusters aren't allowed for. A guest that prefers another sort of site has to pay that difference too. A removed host atom joins its own pure element (face-centred cubic Ir; face-centred cubic Al), so energies for different sites aren't for one equilibrium. A relaxation volume is by how much the defect would swell a free crystal, and directions are on the conventional cell's three axes.", "known_errors": "Against measurements, the main method's activation energies with equilibrium vacancies, taken at a pure element's chemical potential or midway between the two and not at these records' narrower limits, were 51% off on average (2.25 eV, and at worst 101% too high, for Mo in MoSi₂) for 10 cases in TiC, ZrC, NbC, NiAl, MoSi₂, TiSi₂, CoSi₂ and TiN, and 9 were too high. That misses our mark for the values. The other functionals erred alike. The cell's size and the search's limits explain a part. The rest, which wasn't tested, is probably that real samples are off stoichiometry, and diffuse by clusters of defects or along boundaries. So diffusion in a real film may be many decades faster. The barrier wasn't checked apart from the other terms. In tests, a final mesh 1.6 times as dense moved 9 barriers by 0.01 eV on average (0.4% of their size, and 0.03 eV at most), and 21 vacancies' formation energies by 0.03 eV on average (1.4% of their size, and 0.13 eV at most). Cells of twice the size moved 14 barriers by 0.09 eV on average (3.0% of their size, and 0.39 eV at most), and 12 vacancies' formation energies by 0.07 eV on average (2.3% of their size, and 0.29 eV at most). VASP in our DFT code's place moved 7 barriers by 0.01 eV on average (0.3% of their size, and 0.02 eV at most), and 4 vacancies' formation energies by 0.01 eV on average (0.3% of their size, and 0.02 eV at most). The search can miss a lower path or form. Of 53 routes that a test searched again, twice as hard and with other potentials, 4 ended with a saddle or a resting form over 0.1 eV lower, and 2 with one that much higher, by up to 23% of the barrier. Binding energies are less sure in proportion. The denser mesh moved 7 of them by 0.03 eV on average (9% of their size, and 0.06 eV at most), and the larger cells moved 10 by 0.04 eV (10%, and 0.14 eV at most).", "doubts": ["Some of these results are doubtful; see the notes after them."], "host": {"name": "IrAl", "structure": "CsCl type", "space_group": "Pm-3m (221)", "r²SCAN lattice constants, Å": [2.994, 2.994, 2.994], "r²SCAN bulk modulus, GPa": 250, "supercell": "108 sites, at least 12.7 Å from their images", "formation energy, eV per atom": {"r²SCAN": -1.04, "PBEsol": -0.93, "RPBE": -0.92, "optB86b-vdW": -0.93}, "r²SCAN mean Bader charges, e": {"Ir": -2.33, "Al": 2.33}}, "values": {"migration barrier, eV": {"r²SCAN": 5.18, "PBEsol": 4.91, "RPBE": 4.51, "optB86b-vdW": 4.64}, "vacancy's formation energy, eV": {"against pure Ir": {"r²SCAN": 0.61, "PBEsol": 0.62, "RPBE": 0.56, "optB86b-vdW": 0.57}}, "binding energy of the lowest pair, eV": {"r²SCAN": 0.03, "PBEsol": 0.04, "RPBE": 0.05, "optB86b-vdW": 0.05}, "activation energy at a fixed concentration of vacancies, eV": {"r²SCAN": 5.15, "PBEsol": 4.87, "RPBE": 4.46, "optB86b-vdW": 4.59}, "r²SCAN binding energy of a pair 5.19 Å apart, eV": -0.04, "the path's highest hop that moves the guest": {"in which": "an atom of Al moves 2.42 Å and the guest moves 2.39 Å", "its top over the lowest pair, eV": {"r²SCAN": 3.43, "PBEsol": 3.17, "RPBE": 2.99, "optB86b-vdW": 3.1}}, "directions": "That barrier is for travel in all three dimensions.", "agreement": "r²SCAN, PBEsol, RPBE and optB86b-vdW put the migration barrier from 4.51 to 5.18 eV, a spread of 13% of r²SCAN's value."}, "rates": {"about": "Each is log₁₀ of a rate in s⁻¹, as ν exp(−E/kT) with that functional's energy. ν is 3.7 THz, the frequency in a sine-shaped well of the limiting hop's r²SCAN height, length and mass. That leaves out the entropy and the number of equivalent hops, which can add two or more decades, and an error of 0.1 eV is 0.75 decades at 400 °C.", "one pair's passages over the highest saddle": {"100 °C": {"r²SCAN": -57.4, "PBEsol": -53.8, "RPBE": -48.3, "optB86b-vdW": -50.1}, "400 °C": {"r²SCAN": -26.2, "PBEsol": -24.2, "RPBE": -21.2, "optB86b-vdW": -22.1}, "800 °C": {"r²SCAN": -11.7, "PBEsol": -10.5, "RPBE": -8.6, "optB86b-vdW": -9.2}}}, "the lowest form, in r²SCAN": {"form": "The guest is on a site of Ir, 0.03 Å from its centre. Empty site: Ir (4.2 Å from the guest).", "guest's nearest atoms' distances, Å": {"Al": [2.61, 2.61, 2.61, 2.61, 2.63, 2.63, 2.64, 2.64], "Ir": [2.97, 2.97, 2.97, 2.97, 3.0, 3.0]}, "guest's Bader charge, e": 0.51, "guest's Bader volume, Å³": 11.9, "guest's moment, μB": 2.23, "relaxation volume, Å³": -4.0, "atoms around the guest (x y z from it, Å)": "Al 1.49 -1.50 -1.52; Al -1.52 -1.50 1.49; Al -1.52 1.50 1.49; Al 1.49 1.50 -1.52; Al -1.53 1.50 -1.53; Al -1.53 -1.50 -1.53; Al 1.57 1.42 1.57; Al 1.57 -1.42 1.57; Ir 2.97 0.00 -0.05; Ir -0.01 2.97 -0.01; Ir -0.01 -2.97 -0.01; Ir -0.05 0.00 2.97; Ir -3.00 0.00 -0.02; Ir -0.02 0.00 -3.00"}, "the highest saddle, in r²SCAN": {"on a hop in which": "an atom of Ir moves 3.05 Å", "that atom's nearest atoms' distances, Å": {"Al": [2.19, 2.33, 2.34, 2.47]}, "guest's nearest atoms' distances, Å": {"Al": [2.61, 2.61, 2.62, 2.63, 2.63, 2.63, 2.63, 2.63], "Ir": [2.94, 2.94, 2.98, 3.0, 3.0, 3.0]}, "guest's Bader charge, e": 0.52, "guest's Bader volume, Å³": 11.9, "guest's moment, μB": 2.22, "relaxation volume, Å³": 4.2, "atoms around the guest (x y z from it, Å)": "Al -1.50 1.52 -1.50; Al 1.56 -1.39 1.57; Al -1.50 -1.55 -1.50; Al -1.55 -1.51 1.48; Al 1.48 -1.51 -1.55; Al 1.48 1.52 -1.55; Al 1.51 1.51 1.53; Al -1.55 1.52 1.49; Ir 2.94 -0.02 -0.10; Ir -0.11 -0.02 2.94; Ir -0.02 -2.98 -0.02; Ir -0.01 3.00 -0.01; Ir -0.01 0.00 -3.00; Ir -3.00 0.00 -0.01"}, "path": {"about": "Energies here are r²SCAN's with the quicker settings, over form A, which is the lowest with the final ones. These hops can be repeated without end, and each round advances the guest by 2.12 Å along [1 -1 0] on average.", "forms": {"A": {"energy, eV": 0.0, "form": "The guest is on a site of Ir, 0.03 Å from its centre. Empty site: Ir (4.2 Å from the guest)."}, "B": {"energy, eV": 0.06, "form": "The guest is on a site of Ir, 0.03 Å from its centre. Empty site: Ir (5.2 Å from the guest)."}, "C": {"energy, eV": 2.28, "form": "The guest is on a site of Al, 0.18 Å from its centre. Empty or shared site: Ir (2.4 Å from the guest). An atom of Al (2.6 Å from the guest) stands on a site of Ir."}}, "hops": [{"from": "A", "to": "B", "in which": "an atom of Ir moves 3.05 Å", "top, eV": 5.17}, {"from": "B", "to": "A", "in which": "an atom of Ir moves 3.05 Å", "top, eV": 5.17}, {"from": "A", "to": "C", "in which": "an atom of Al moves 2.42 Å and the guest moves 2.39 Å", "top, eV": 3.4}, {"from": "C", "to": "C", "in which": "an atom of Al moves 2.38 Å and an atom of Al moves 2.38 Å", "top, eV": 3.43}, {"from": "C", "to": "A", "in which": "an atom of Al moves 2.42 Å and the guest moves 2.39 Å", "top, eV": 3.4}]}, "notes_on_the_results": {"doubts": ["In r²SCAN this ideal crystal would gain by forming vacancies at any chemical potentials, so a real one probably differs from it, and nothing is given for an equilibrium.", "A host atom's hop limits the path, and atoms can take wrong sites well under its top. Cycles with two host atoms on wrong sites weren't tried, so the barrier is an upper bound."]}, "run_times": ["r²SCAN relaxation of the perfect supercell, in our DFT code (108 atoms): 48 s on 16 vCPUs (AMD EPYC).", "r²SCAN single points at the full cutoff, on the fine mesh with a search for lower electronic states, and on the coarse mesh, in our DFT code, 7 runs (107 to 108 atoms): 29 to 40 s each on one H100.", "single points in PBEsol, RPBE, optB86b-vdW, in our DFT code, 4 runs (107 to 108 atoms): 11 to 108 s each on one H100.", "relaxations of a reference crystal or molecule in each functional, in our DFT code, 8 runs (1 to 2 atoms): 5 to 28 s each on 8 vCPUs (AMD EPYC, AMD EPYC 9755).", "a search for forms and paths with the learned potential PET-OMat-S 1.0, which only proposes structures (107 atoms): 484 s on 8 vCPUs (Intel Xeon).", "a stretch of the search for the lowest path, which is many r²SCAN relaxations and elastic bands, in our DFT code (107 atoms): 180 s on one H100.", "a search for single sites' forms with the learned potential PET-OMat-S 1.0, which only proposes structures, 2 runs (107 to 108 atoms): 45 to 259 s each on 4 vCPUs (AMD EPYC, Intel Xeon).", "r²SCAN relaxations of one site, in our DFT code, 2 runs (107 to 108 atoms): 35 to 147 s each on 8 vCPUs (AMD EPYC, AMD EPYC 9755)."]}